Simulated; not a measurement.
{"property": "local vibrational modes of a defect", "host": "bulk 2H-WSe₂", "formula": "WSe2", "defect": "P on a site of Se", "symbol": "P_Se", "charge": "0", "space_group_of_the_host": "P6_3/mmc", "series": ["Local modes of an atom on a site of Se in bulk 2H-WSe₂", "Local modes of P_Se in bulk 2H-WSe₂, by charge", "Local modes of P_Se(0) across hosts"], "method": "Every value is calculated by DFT, and not measured, in the plane-wave PAW program VASP 6.6.1, and is in the meta-GGA r²SCAN unless it's under another method's name. The cell has 72 sites, on the measured lattice (Schutte et al., Journal of Solid State Chemistry, 1987, doi:10.1016/0022-4596(87)90057-0), with one mean-value k-point, a cutoff of 500 eV and the PAW files P_GW, Se_GW and W_sv_GW. Each run began with a rough one in PBEsol. The form and spin that it starts from were the lowest at this charge in HSE06, in a search of many sites, shapes and spins in our DFT code, on an earlier build, in which this charge is stable for some Fermi levels. That leaves out states whose carrier spreads into the host's bands. Such a search misses a lower form in about 4% of cases. r²SCAN relaxed that start, and moved the light atom (P#1) by ±0.02 Å along three axes. The other force constants began as the perfect supercell's in r²SCAN, with guessed springs for new bonds. Those that a local mode needs were then calculated, by further moves along it, until at least 95% of it lay along calculated moves. That analysis is by our own code. To compare methods, the screened hybrid HSE06 and the GGAs PBEsol and RPBE were each set to relax the defect in that cell, and to move it there along the highest of those modes, up to three (only the highest of a degenerate set), allowing for a small change in their shape. All keep that one lattice. Each method's own would change its values. There is no dispersion term, spin–orbit coupling, temperature or zero-point expansion of the lattice.", "lab_check": "For modes of heavier atoms, r²SCAN passed a check against 45 measured lines in semiconductors, with none in an oxide. It found no mode for one. Its harmonic values of the rest were 2.0% off on average and 9% at worst, and its changes between defects in one host were 8% off, with the right sign in 269 of the 270 that were over 3%. HSE06 was about 2% off, and PBEsol and RPBE 3 to 4% too low. Over both H and heavier atoms, 45 isotope shifts were 4.6% off. Most of the measured lines were read in abstracts, reviews and tables, and no mode in a gap of the host's bands was among them.", "known_error": "In 95 defects in oxides, nitrides and other crystals with wide gaps, a cell of about twice this size changed local modes by 0.5% on average and 2.6% at most, but for one that relaxed otherwise. A 2×2×2 k-mesh changed those of about 120 defects by 0.2% on average and 3% at most. Harder PAW files at 950 eV changed 115 defects' modes by 0.5% on average and 7% at most. Moving every atom changed three defects' by at most 0.2%. A mode near a band's edge can count as local in one cell and not in another, and one can be missed if it's weakly localised, above all in a gap, or if it lies mostly on a displaced neighbour. Under 1,000 cm⁻¹ HSE06's values, which come from its forces, are now and then rough. ", "definitions": "A local mode here lies outside the perfect crystal's phonon bands (over 1% above their top, or in a gap and 2.5% clear of them), and has at least 30% of its kinetic energy on the light atoms and their neighbours. The defect's other atoms may have modes of their own, which are given apart, and only where they were calculated and lie over 2% above the bands. The point group is that of the atoms within about 3 Å of the defect, to 0.05 Å. Modes that it makes degenerate are given as one, at their mean, since the cell's shape and its k-points can split them, and can lower the point group too. Wavenumbers are harmonic unless they're called anharmonic, and are for each element's commonest isotope. Whether a mode shows in infrared absorption or Raman scattering isn't calculated. A light atom's force constants and own wavenumbers are with every other atom held, along its three principal axes, and aren't lines of a spectrum. Its quartiles are those of the wavenumbers among which its kinetic energy along that axis is shared once all atoms move. Inside the host's bands these are rough, since they rest mostly on the perfect crystal's force constants, and are no sharp lines. A small v is a vacancy.", "notes": ["In the search this charge was stable over less than 0.15 eV of Fermi levels in HSE06, so it may not occur in equilibrium."], "structure_in_r²SCAN": {"shape": "One P lies on a 3-fold site of Se, with 3 W at 2.40 Å.", "point_group": "C3v", "atoms_Å": {"P#1": "0.000 0.000 0.000", "W#2": "-1.618 0.933 -1.506", "W#3": "-0.001 -1.867 -1.508", "W#4": "1.619 0.936 -1.511"}, "largest_force_left_eV/Å": 0.007}, "electrons_in_r²SCAN": {"net_spin_μB": 1, "moments_in_the_atoms'_spheres_μB": {"P#1": 0.11, "W#2": 0.06, "W#3": 0.07, "W#4": 0.07}, "least_gap_within_one_spin_at_the_k_point_eV": 0.39, "energies_of_other_net_spins_above_it_unrelaxed_eV": {"3 μB": 1.86}}, "top_of_the_host's_phonon_bands_in_r²SCAN": "313 cm⁻¹, from the force constants of a perfect cell of 120 sites. Those lack the long-range field of the longest longitudinal optical waves, which may lie higher, or in a gap. Without that field a gap among the optical bands can also close, and a mode in it then isn't listed.", "local_modes": [{"r²SCAN_wavenumber_cm⁻¹": 362, "degeneracy": "unclear, as this calculation mixes a degenerate pair with a single mode beside it", "split_in_this_cell_into_cm⁻¹": [364, 360], "lies": "16% above the host's phonon bands", "shares_of_its_kinetic_energy": {"P#1": 0.86, "W#2": 0.05, "W#3": 0.05}, "by_method_cm⁻¹": {"r²SCAN": 364, "HSE06": 367, "PBEsol": 355, "RPBE": 354}, "methods'_range_as_%_of_their_mean": 3.5}, {"r²SCAN_wavenumber_cm⁻¹": 355, "degeneracy": "unclear, as this cell splits it from a partner, or mixes it with another mode, or its partner was missed", "lies": "13% above the host's phonon bands", "motion": "It mainly stretches W#4–P#1.", "shares_of_its_kinetic_energy": {"P#1": 0.88, "W#4": 0.09}, "moves_for_a_longest_of_1": {"P#1": "-0.74 -0.59 0.31", "W#4": "0.09 0.06 -0.08"}, "changes_of_bonds_with_those_moves": {"P#1–W#3": -0.3, "P#1–W#4": 1.06}, "direction_of_P#1's_move": "72° from the c axis", "by_method_cm⁻¹": {"r²SCAN": 355, "HSE06": 359, "PBEsol": 340, "RPBE": 341}, "methods'_range_as_%_of_their_mean": 5.5}], "light_atoms_in_r²SCAN": [{"atom": "P#1", "neighbours_Å": {"W#2": 2.399, "W#3": 2.4, "W#4": 2.404}, "principal_axes": [{"axis": "0.73 -0.65 0.23", "force_constant_eV/Å²": 13.5, "own_wavenumber_cm⁻¹": 345, "quartiles_cm⁻¹": [360, 360, 360]}, {"axis": "0.39 0.66 0.64", "force_constant_eV/Å²": 13.3, "own_wavenumber_cm⁻¹": 341, "quartiles_cm⁻¹": [350, 360, 360]}, {"axis": "-0.57 -0.37 0.73", "force_constant_eV/Å²": 12.9, "own_wavenumber_cm⁻¹": 336, "quartiles_cm⁻¹": [350, 350, 350]}]}], "bonds_by_method_Å": {"mean from P#1 to W#2, W#3 and W#4": {"r²SCAN": 2.401, "HSE06": 2.393, "PBEsol": 2.411, "RPBE": 2.419}}, "host_crystal": {"primitive_cell_Å": ["3.2820 0.0000 0.0000", "-1.6410 2.8423 0.0000", "0.0000 0.0000 12.9600"], "supercell_matrices": {"72 sites": [[-2, 2, 0], [-4, -2, 0], [1, 0, 1]]}}, "run_times": ["r²SCAN relaxation, force constants and local modes, in VASP, in the small cell (72 atoms): 2,136 s on 32 vCPUs (Intel Xeon).", "HSE06 relaxation and displacements, in VASP, in the small cell (72 atoms): 6,662 s on 32 vCPUs (Intel Xeon).", "PBEsol relaxation and displacements, in VASP, in the small cell (72 atoms): 625 s on 32 vCPUs (Intel Xeon).", "RPBE relaxation and displacements, in VASP, in the small cell (72 atoms): 617 s on 32 vCPUs (AMD EPYC).", "r²SCAN single point at another spin, in VASP, in the small cell (72 atoms): 149 s on 32 vCPUs (Intel Xeon)."]}